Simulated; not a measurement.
{"formula": "GaN", "space_group": "P6_3mc", "property": "barrier to an ion's migration", "of": {"ion": "Ga", "charge": 3, "mechanism": "vacancy", "path": "the easiest"}, "method": {"name": "r²SCAN in a supercell, on paths from nudged elastic bands in the learned potential PET-MAD", "program": "The DFT code, with UPET 0.3.1 and ASE 3.30 for the paths"}, "notes": ["The barrier is the least energy, above the lowest form of one isolated vacancy, at which the hops that were found join into an endless path. The energy to make the vacancy, its binding to other defects, and zero-point motion are left out.", "The potential's own values and the size corrections come from structures that the learned potential PET-MAD relaxed and DFT didn't. The potential was trained on r²SCAN, and has no notion of charge.", "Each energy has its own size correction, for the strain between the defect and its periodic copies, which the potential finds in a cell of 216 atoms. By a sum over point charges, the charge's interaction with its copies makes the barrier too high by about 1.2 eV divided by the static permittivity, which wasn't calculated.", "The limiting hop is that of DFT's path, and needn't be the one that sets the potential's own barrier.", "Fixed settings of the search for hops, unless a run says otherwise: BFGS relaxes the defect's forms to 0.015 eV/Å or for 150 steps, whichever comes first. A band starts with 5 to 9 images between its ends, and has springs of 1 eV/Å² and the improved tangent. FIRE moves it to 0.3 eV/Å or for 25 steps, and then, with its top image climbing and looser limits for the others, to 0.04 eV/Å or for 80 steps. A band that passes a resting place is split there. A top image that hasn't settled is then moved on its own, by BFGS. A hop is given up if its ends relax to other places, if over 0.12 eV/Å is left on its top image, or if an atom jumps over 2.2 Å between images. In a larger cell BFGS relaxes each form and saddle to 0.01 eV/Å or for 110 steps, with a saddle kept from moving along its band. Any band still running 120 minutes into the search is stopped, and so is any relaxation at 180 minutes.", "Fixed settings of DFT's correction of a hop: it takes up to 10 quasi-Newton steps, which start from the potential's force constants and move no atom over 0.2 Å. They end once the next is predicted to change the energy by under 0.02 eV, or 0.06 after the last that is allowed, and that change is added. A saddle whose first forces reach 0.15 eV/Å (rms) is also tested by a step off it.", "The remaining notes are on the crystal's structure and ground state.", "The gap in r²SCAN is typically 20 to 30% too narrow, by our tests."], "caution": "Some of these results are doubtful; see the notes after them.", "structure": {"cell": {"a": 3.183, "c": 5.183}, "sites": [["Ga", "2b", "1/3", "2/3", 0], ["N", "2b", "1/3", "2/3", 0.3769]], "relaxed_in": "r²SCAN", "starting_structure": "a calculated one from the Materials Project"}, "values": {"barrier_eV": 1.99, "path_crosses_the_crystal": "in all three directions", "hops_calculated_in_DFT": [{"between": "two Ga sites", "length_Å": 3.18, "saddle_above_the_lowest_form_eV": 1.99}, {"between": "two Ga sites", "length_Å": 3.18, "direction": "along a", "saddle_above_the_lowest_form_eV": 2.29}], "neighbours_of_the_moving_ion": {"at_the_limiting_saddle": "2 N at 1.76 to 1.86 Å", "nearest_other_atom_there": "N at 2.56 Å", "nearest_N_there_had_they_not_moved": "1.45 to 1.74 Å", "nearest_N_when_it_is_on_its_lattice_site": "4 at 1.95 Å"}, "size_correction_in_the_barrier_eV": -0.21, "by_the_learned_potential_alone": {"barrier_eV": 2.21, "energies_along_the_limiting_hop_without_size_correction_eV": [0.0, 0.99, 2.58, 1.92, 1.26, 0.71, 0.01], "limiting_hop_bows_by_Å": 0.4}}, "ground_state": {"method": "r²SCAN", "program": "dft", "energy_above_hull_meV_per_atom": 0, "magnetic_order": "none"}, "notes_on_the_results": {"notes": ["The supercell has 72 atoms and repeats every 9.5 Å, with the crystal's lattice held. The vacancy is made by removing Ga³⁺, against a uniform background charge, so no polaron goes with it. A real vacancy may take a lower charge than that.", "On the potential's vacancy and saddle, r²SCAN found forces of 0.46 eV/Å (rms). Relaxing them in r²SCAN moved atoms by up to 0.06 Å. That took 2 steps for the vacancy and 2 steps for the saddle.", "In the supercell the potential has 2.20 eV for the saddle that limits its own easiest path, and on the same structures, with no atom moved, a second potential, PET-OMat, has 1.96 eV.", "The search follows a limited number of forms and hops, and can miss a lower path. Of 3 candidate hops, 2 were followed to a saddle."]}, "run_times": {"this_property": ["The learned potential PET-MAD, relaxations and nudged elastic bands for a vacancy's hops (71 atoms, at least 2 paths, minima and saddles relaxed again with 215 atoms): 1.7 min on 16 vCPUs (AMD EPYC).", "The learned potential PET-MAD, finite-difference Hessian to precondition DFT's steps, 3 runs (71 atoms): 44 to 68 s each on 4 vCPUs, summing to 3.0 min.", "r²SCAN single point, 13 runs (71 atoms, 1 k-point, charged cell): 30 to 48 s each on 4 vCPUs, summing to 9.0 min.", "Together these used 75 vCPU-minutes."]}}